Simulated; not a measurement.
{"series": "Core levels after a step on several surfaces: Pt(MeCp)Me₃ dissociates at its bond to Me", "what_changes": "the surface", "about": "These values are gathered from the members' own records, and the series may have further members that aren't given here. A pair of members is compared in the methods that have both. The methods disagree on it if two put it in opposite orders, each by more than any stated margin, and it's otherwise too close to tell if one is within that margin. Signs are counted likewise. A percentage is null where the mean size is within the margin. Agreement between methods doesn't show that they're right.", "quantities": [{"quantity": "Pt 4f7/2 binding energy from the Fermi level, in eV", "methods_and_checks": ["Plane-wave PAW DFT in VASP 6.6.1, as the difference of total energies with and without a core hole, corrected on a surface for the hole's periodic images. Each functional takes the same structure, which r²SCAN+rVV10 in our DFT code relaxed, mostly from a learned potential's proposal. Each element's binding energies are tied to one measured line, so the functionals' agreement on their size shows little, and it's their changes between members that test them. The runs have a frozen core, and on our test molecules r²SCAN's 2p shifts of Al, Si, P and S were on average 6 to 7% larger than all-electron PySCF's, by up to 0.6 eV, and some metals' were off by as large a share or more. A small shift whose initial- and final-state parts nearly cancel can be off by a larger one. A member with unlike atoms of an element gives the sort that its note names. Unless the quantity names an element, that atom can be of another element from one member to the next, as the one that binds comes first. Outside metals each face has its own zero, its vacuum level, so a change of binding energy between faces includes that of their potentials, and spectra wouldn't show it as it stands. Members can differ in their site and coverage, and their own records have the known errors."], "members": [{"member": "Ru(0001), with a quarter layer of O in hcp hollows (2×2)", "note": "4f7/2 of Pt in C8H13Pt, bonded to 7 C, and to 2 Ru of the surface; its sort is unchecked against measurements", "r²SCAN": 72.72, "RPBE": 72.56, "PBEsol": 72.49}, {"member": "bare Al(111)", "note": "4f7/2 of Pt in C8H13Pt, bonded to 7 C, and to Al of the surface; its own record has a doubt; its sort is unchecked against measurements", "r²SCAN": 72.86, "RPBE": 72.67, "PBEsol": 72.6}, {"member": "bare Cu(111)", "note": "4f7/2 of Pt in C8H13Pt, bonded to 7 C, and to 3 Cu of the surface; its own record has a doubt; its sort is unchecked against measurements", "r²SCAN": 72.66, "RPBE": 72.5, "PBEsol": 72.4}, {"member": "bare Ir(111)", "note": "4f7/2 of Pt in C8H13Pt, bonded to 4 C, and to 3 Ir of the surface; its own record has a doubt; its sort is unchecked against measurements", "r²SCAN": 72.13, "RPBE": 71.99, "PBEsol": 71.91}, {"member": "bare Mo(110)", "note": "4f7/2 of Pt in C8H13Pt, bonded to 3 C, and to 3 Mo of the surface; its own record has a doubt; its sort is unchecked against measurements", "r²SCAN": 72.25, "RPBE": 72.09, "PBEsol": 72.02}, {"member": "bare Rh(111)", "note": "4f7/2 of Pt in C8H13Pt, bonded to 7 C; its own record has a doubt; its sort is unchecked against measurements", "r²SCAN": 71.65, "RPBE": 71.44, "PBEsol": 71.4}], "agreement": {"margin": 0.1, "all methods": {"on_each_member's_sign": {"agree": 6, "disagree": 0}, "on_each_pair's_order": {"agree": 13, "disagree": 0, "too_close_to_tell": 2}}, "RPBE against r²SCAN": {"on_each_member's_sign": {"agree": 6, "disagree": 0}, "on_each_pair's_order": {"agree": 13, "disagree": 0, "too_close_to_tell": 2}, "mean_difference": -0.17, "mean_absolute_difference_as_percent_of_the_mean_size": 0.2, "mean_absolute_difference_in_changes_between_members_as_percent_of_their_mean_size": 5.3}, "PBEsol against r²SCAN": {"on_each_member's_sign": {"agree": 6, "disagree": 0}, "on_each_pair's_order": {"agree": 14, "disagree": 0, "too_close_to_tell": 1}, "mean_difference": -0.242, "mean_absolute_difference_as_percent_of_the_mean_size": 0.3, "mean_absolute_difference_in_changes_between_members_as_percent_of_their_mean_size": 3.8}}}, {"quantity": "C 1s binding energy from the Fermi level, in eV", "methods_and_checks": ["Plane-wave PAW DFT in VASP 6.6.1, as the difference of total energies with and without a core hole, corrected on a surface for the hole's periodic images. Each functional takes the same structure, which r²SCAN+rVV10 in our DFT code relaxed, mostly from a learned potential's proposal. Each element's binding energies are tied to one measured line, so the functionals' agreement on their size shows little, and it's their changes between members that test them. The runs have a frozen core, and on our test molecules r²SCAN's 2p shifts of Al, Si, P and S were on average 6 to 7% larger than all-electron PySCF's, by up to 0.6 eV, and some metals' were off by as large a share or more. A small shift whose initial- and final-state parts nearly cancel can be off by a larger one. A member with unlike atoms of an element gives the sort that its note names. Unless the quantity names an element, that atom can be of another element from one member to the next, as the one that binds comes first. Outside metals each face has its own zero, its vacuum level, so a change of binding energy between faces includes that of their potentials, and spectra wouldn't show it as it stands. Members can differ in their site and coverage, and their own records have the known errors."], "members": [{"note": "1s of C in CH3, bonded to 3 H, and to Ru of the surface; its sort is unchecked against measurements", "RPBE": 282.66, "PBEsol": 282.69}, {"note": "1s of C in CH3, bonded to 3 H, and to Al of the surface; its own record has a doubt; its sort is unchecked against measurements", "RPBE": 283.14, "PBEsol": 283.22}, {"note": "1s of C in CH3, bonded to 3 H, and to 3 Cu of the surface; its own record has a doubt; its sort is unchecked against measurements", "RPBE": 283.87, "PBEsol": 283.89}, {"note": "1s of C in C8H13Pt, bonded to H and 2 C, and to Ir of the surface; its own record has a doubt; its sort is unchecked against measurements", "RPBE": 283.71, "PBEsol": 283.81}, {"note": "1s of C in CH3, bonded to 3 H, and to 3 Mo of the surface; its own record has a doubt; its sort is unchecked against measurements", "RPBE": 284.16, "PBEsol": 284.22}, {"note": "1s of C in CH3, bonded to 3 H, and to 3 Rh of the surface; its sort is unchecked against measurements", "RPBE": 284.0, "PBEsol": 284.05}]}, {"quantity": "shift from the substrate's own line, of a surface atom that the species has changed, in eV", "methods_and_checks": ["Plane-wave PAW DFT in VASP 6.6.1, as the difference of total energies with and without a core hole, corrected on a surface for the hole's periodic images. Each functional takes the same structure, which r²SCAN+rVV10 in our DFT code relaxed, mostly from a learned potential's proposal. Each element's binding energies are tied to one measured line, so the functionals' agreement on their size shows little, and it's their changes between members that test them. The runs have a frozen core, and on our test molecules r²SCAN's 2p shifts of Al, Si, P and S were on average 6 to 7% larger than all-electron PySCF's, by up to 0.6 eV, and some metals' were off by as large a share or more. A small shift whose initial- and final-state parts nearly cancel can be off by a larger one. A member with unlike atoms of an element gives the sort that its note names. Unless the quantity names an element, that atom can be of another element from one member to the next, as the one that binds comes first. Outside metals each face has its own zero, its vacuum level, so a change of binding energy between faces includes that of their potentials, and spectra wouldn't show it as it stands. Members can differ in their site and coverage, and their own records have the known errors."], "members": [{"note": "3d5/2 of surface Ru bonded to 9 Ru, and to C of the species; its sort is unchecked against measurements", "r²SCAN": -0.38, "RPBE": -0.35, "PBEsol": -0.35}, {"note": "2p3/2 of surface Al bonded to 6 Al, and to C of the species; its own record has a doubt; its sort is unchecked against measurements", "r²SCAN": -0.11, "RPBE": -0.06, "PBEsol": -0.04}, {"note": "2p3/2 of surface Cu bonded to 9 Cu, and to C of the species; its own record has a doubt; its sort is unchecked against measurements", "r²SCAN": -0.16, "RPBE": -0.16, "PBEsol": -0.16}, {"note": "4f7/2 of surface Ir bonded to 9 Ir, and to C of the species; its own record has a doubt; its sort is unchecked against measurements", "r²SCAN": -0.3, "RPBE": -0.29, "PBEsol": -0.29}, {"note": "3d5/2 of surface Mo bonded to 10 Mo, and to 3 C of the species; its own record has a doubt; its sort is unchecked against measurements", "r²SCAN": -0.03, "RPBE": -0.05, "PBEsol": -0.05}, {"note": "3d5/2 of surface Rh bonded to 9 Rh, and to C of the species; its sort is unchecked against measurements", "RPBE": -0.29, "PBEsol": -0.29}]}]}